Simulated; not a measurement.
{"formula": "CdGa2Te4", "space_group": "I-4", "property": "Seebeck coefficient against doping and temperature", "of": {"carriers": "electrons"}, "method": {"name": "Boltzmann equation at a constant relaxation time, on HSE06's bands with spin–orbit coupling, as our own script fitted them to its levels and r²SCAN's", "program": "The DFT code and BoltzTraP2 26.3.1", "known_error": "In our only tests with gaps over 1 eV in r²SCAN, on three oxides and TiCoSb, whose gaps reach 2.2 eV, it fell short of all 14 measured coefficients, typically by a third."}, "notes": ["BoltzTraP2 interpolated the bands from 308 k-points that symmetry leaves distinct, and misses further points near the edges by about 1 meV.", "Each mass is that of one parabolic band with as many electrons and the same conductivity or Seebeck coefficient.", "The values without an axis are for grains of all orientations side by side.", "While one sign of carrier conducts, the coefficient depends on how the relaxation time changes with energy, and not on its length. The second set of values has scattering in proportion to the density of states, which in doped crystals missed measurements by more, nearly always falling short, and sometimes had the wrong sign.", "Doping only moves the Fermi level in the static crystal's bands, which is crude at 10²¹ per cm³. Phonon drag and polarons are left out, and whether the crystal can be so doped or so heated isn't calculated.", "The remaining notes are on the crystal's structure and ground state.", "The gap in r²SCAN+rVV10 is typically 20 to 30% too narrow, by our tests.", "With spin–orbit coupling a gap in r²SCAN+rVV10 is usually too narrow, so it needn't be nearer the real one than the gap without."], "caution": "Some of these results are doubtful; see the notes after them.", "values": {"net_doping_per_cm3": [1e+18, 1e+19, 1e+20, 1e+21], "seebeck_coefficient_microvolt_per_K": {"300 K": [-447, -256, -105, -45], "600 K": [-565, -370, -194, -84], "900 K": [-644, -447, -260, -116]}, "seebeck_coefficient_with_scattering_by_density_of_states_microvolt_per_K": {"300 K": [-365, -182, -47, -4], "600 K": [-473, -278, -105, -12], "900 K": [-540, -344, -158, -31]}, "seebeck_coefficient_by_axis_microvolt_per_K": {"a": {"300 K": [-450, -259, -108, -47], "600 K": [-571, -375, -199, -88], "900 K": [-650, -453, -266, -121]}, "c": {"300 K": [-440, -249, -97, -39], "600 K": [-553, -357, -182, -72], "900 K": [-627, -430, -244, -100]}}, "conductivity_over_relaxation_time_1e18_per_ohm_m_s": {"300 K": [0.092, 0.91, 8.2, 57], "600 K": [0.08, 0.79, 7.3, 53], "900 K": [0.067, 0.67, 6.3, 48]}, "conductivity_over_relaxation_time_by_axis_1e18_per_ohm_m_s": {"a": {"300 K": [0.093, 0.93, 8.6, 63], "600 K": [0.083, 0.83, 7.8, 60], "900 K": [0.072, 0.72, 6.9, 55]}, "c": {"300 K": [0.09, 0.88, 7.5, 44], "600 K": [0.072, 0.71, 6.4, 40], "900 K": [0.057, 0.56, 5.2, 35]}}, "undoped_seebeck_coefficient_microvolt_per_K": {"900 K": -307}, "undoped_seebeck_coefficient_with_scattering_by_density_of_states_microvolt_per_K": {"900 K": -113}, "undoped_seebeck_coefficient_by_axis_microvolt_per_K": {"a": {"900 K": -350}, "c": {"900 K": -208}}, "undoped_conductivity_over_relaxation_time_1e18_per_ohm_m_s": {"900 K": 0.00014}, "undoped_conductivity_over_relaxation_time_by_axis_1e18_per_ohm_m_s": {"a": {"900 K": 0.00014}, "c": {"900 K": 0.00012}}, "undoped_carriers_of_each_sign_per_cm3": {"900 K": 1300000000000000.0}, "fermi_level_above_the_conduction_band_bottom_eV": {"300 K": [-0.06, 0.0, 0.1, 0.31], "600 K": [-0.2, -0.07, 0.07, 0.3], "900 K": [-0.36, -0.18, 0.01, 0.27]}, "conductivity_mass_in_electron_masses": {"300 K": [0.31, 0.31, 0.34, 0.5], "600 K": [0.35, 0.36, 0.38, 0.53], "900 K": [0.42, 0.42, 0.44, 0.58]}, "seebeck_mass_in_electron_masses": {"300 K": [0.7, 0.71, 0.82, 1.5], "600 K": [0.87, 0.88, 0.98, 1.5], "900 K": [1.1, 1.1, 1.1, 1.4]}, "highest_power_factor_over_relaxation_time_1e10_W_per_m_K2_s": {"300 K": 12, "600 K": 38, "900 K": 66}, "doping_at_that_power_factor_per_cm3": {"300 K": 7e+20, "600 K": 7e+20, "900 K": 7e+20}, "seebeck_coefficient_at_that_power_factor_microvolt_per_K": {"300 K": -52, "600 K": -97, "900 K": -132}, "with_a_coefficient_of_at_least_100_microvolt_per_K": {"highest_power_factor_over_relaxation_time_1e10_W_per_m_K2_s": {"300 K": 9.1, "600 K": 38}, "doping_at_that_power_factor_per_cm3": {"300 K": 1e+20, "600 K": 7e+20}, "seebeck_coefficient_at_that_power_factor_microvolt_per_K": {"300 K": -101, "600 K": -100}}, "gap_of_these_bands_eV": 1.73}, "structure": {"cell": {"a": 6.166, "c": 11.767}, "sites": [["Cd", "2a", 0, 0, 0], ["Ga", "2b", 0, 0, 0.5], ["Ga", "2c", 0, 0.5, 0.25], ["Te", "8g", 0.2238, 0.2481, 0.6386]], "relaxed_in": "r²SCAN+rVV10", "starting_structure": "a measured one from the Crystallography Open Database"}, "ground_state": {"method": "r²SCAN+rVV10", "program": "dft", "energy_above_hull_meV_per_atom": 0, "magnetic_order": "none"}, "notes_on_the_results": {"notes": ["The bands are r²SCAN's, corrected by a fit to HSE06's own levels at 39 k-points. Near the edges the fit misses a point that is left out of it by about 3 meV, on average.", "The bands have a gap of 1.73 eV, against a gap of 1.36 eV in r²SCAN with spin–orbit coupling.", "Within 0.3 eV of their bottom, the conduction bands have minima at Γ (one valley), at the zone-boundary point k = (0, 0, 1) (one valley), at the zone-boundary point k = (0.5, 0.5, 0) (2 valleys, 0.02 eV higher), at the zone-boundary point k = (0, 0, 1) (one valley, 0.15 eV higher) and further off at other points. Here k is in the reciprocal axes of the conventional cell. Valleys with a barrier of under 15 meV between them count as one.", "The undoped values hang on the gap, and the coefficient above all on the assumption that electrons and holes have the same relaxation time. At 900 K they hold only for a perfect crystal, since a real one's defects can outnumber so few carriers. At 900 K the coefficient can be tens of μV/K off, since the sums count no state over 18 kT from the Fermi level. At 300 and 600 K the gap is too wide for the sums to give them.", "The highest power factor is sought among the dopings of 10¹⁷ to 10²¹ per cm³ that give the coefficient the carriers' own sign, and leave the Fermi level within 0.5 eV of the gap. At 300 and 600 K its coefficient is under 100 μV/K in size, so the carriers' own conduction of heat would leave a poor thermoelectric."]}, "run_times": {"this_property": ["r²SCAN single point, 2 runs (7 atoms): 6 s (4×4×4 k-mesh) and 16 s (200 k-points) on 4 vCPUs.", "r²SCAN single point with band energies, 2 runs (7 atoms, 4×4×4 k-mesh): 24 s (bands at 28 k-points) and 32 s (bands at 62 k-points) on 4 vCPUs (Intel Xeon Platinum 8488C).", "r²SCAN+SOC single point with band energies, 5 runs (7 atoms, 4×4×4 k-mesh): from 10 s (bands at 12 k-points) to 47 s (bands at 131 k-points) on 16 vCPUs (AMD EPYC), summing to 2.2 min.", "r²SCAN+SOC single point with band energies, 2 runs (7 atoms, 4×4×4 k-mesh): 22 s (bands at 5 k-points) and 24 s (bands at 8 k-points) on 4 vCPUs (AMD EPYC).", "Gaussian-process model of a hybrid's correction to the bands, 3 runs: 2 s each on 4 vCPUs (AMD EPYC), summing to 6 s.", "HSE06+SOC single point with band energies, 2 runs (7 atoms, 16 k-points, light settings): 1.8 min (bands at 19 k-points) and 1.9 min (bands at 15 k-points) on 16 vCPUs (AMD EPYC).", "BoltzTraP2, band interpolation and Boltzmann transport (7 atoms, 16 bands, 308 irreducible k-points): 17 s on 4 vCPUs (AMD EPYC).", "BoltzTraP2, band interpolation and search for valleys (7 atoms, 16 bands, 308 irreducible k-points): 14 s on 4 vCPUs (AMD EPYC).", "Together these used 1.8 vCPU-hours."]}}